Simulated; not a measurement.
{"what": "The passage of one Re atom through graphene with a divacancy whose 4 rim atoms are replaced by O.", "series": ["Metals through graphene with a divacancy whose 4 rim atoms are replaced by O (the metal changes)", "Re through openings in graphene (the opening changes)"], "method": "Plane-wave PAW DFT in our DFT code, with a smooth cutoff about 540 eV, Gaussian smearing of 0.05 eV, a dipole correction and a search for lower electronic states at each minimum and top. Structures, and every value that names no other method, are from r²SCAN+rVV10 on a shifted 2×2 k-mesh, at its own lattice constant. The values of HSE06+rVV10, rev-vdW-DF2, RPBE are single points at those structures, and not their own minima or saddles. HSE06's rVV10 has our DFT code's own fitted damping. RPBE has no dispersion. Each value under energies includes the change that r²SCAN+rVV10 gave on a shifted 4×4 k-mesh. The periodic cell is neutral, with one guest, and the sheet free-standing, with no substrate, metal film or field. Energies are static, with no zero-point or thermal terms, and with collinear spin and no spin–orbit coupling.", "search": "The learned potential PET-MAD-S 1.6 proposed the structures: it dropped the atom on up to ten spots of each face (or of one, where they're alike) and put it at 16 random places in the sheet, all within 2.5 Å of the defect's middle, and relaxed 14 ways through, of which 2 had their minima relaxed in DFT. The minima and tops given here were then relaxed in r²SCAN+rVV10, with every atom free and the cell fixed, the tops by a climbing elastic band. The atom was also dropped into the widest channel in r²SCAN+rVV10 itself. The path is the lowest over all those hops, which may be joined through copies by symmetry. Hops that looked far lower than the highest weren't climbed. No path was tried on which the atom stays behind in place of one of the sheet's, so a lower route may exist.", "lab_check": "The barriers are unchecked, as we found no measured one for a metal's passage through a known opening. Against related measurements, mostly on supported sheets or bulk crystals, r²SCAN+rVV10 missed two of our marks. Taking a top under the free atom's energy plus 0.3 eV as passable, it gave 4 of 5 reported outcomes (3 of them inferred with DFT's help), but not the only one that was blocked, Au at bilayer silica. For K on graphene it gave a binding 46% (0.46 eV) stronger, and a height just over 7% lower, than those on graphite, against marks of 25% and 7%. It met our marks on 6 bond lengths in graphene's holes (1.2% off on average; 4 are EXAFS fits of N-doped carbon powders) and on adatoms' sites and magnetism (5 of 6 right, but not Co's site).", "known_errors": "The search can miss a lower path or minimum. A second one, with other random starts and twice the effort, moved 5 of 58 random cases' barriers by over 0.1 eV: one down by 0.4 eV (53%), and four up by 8 to 14%. Another learned potential led DFT to a barrier over 0.1 eV lower in 2 of 27 (by 4 to 5%), and to such a deeper minimum in 1 of 28 (by 7% of its binding). Cells about twice as large moved 10 barriers by 0.05 eV on average (1.5% of their mean, but 45% of the smallest), and their binding energies by up to 7%, though the cases that depend most on the k-mesh weren't among them. In 4 cases VASP, on the same structures, differed by up to 0.02 eV in the barrier (at most 8%) and up to 0.13 eV in the binding energy (29% of that one).", "definitions": "A minimum counts if the guest has pulled none of the sheet's atoms from its place and lies within 3.3 Å of the defect's axis, or else only where no other was found. A landing is the lowest such one that an atom dropped from that side relaxed into, which can lie within the sheet, or at which the proposed paths stopped at over 0.5 Å from the middle on that side, if the way from there has the same top. A barrier is the path's top over that landing, so it leaves out the energy to get away again afterwards. The binding energy is the free atom's and the empty sheet's, less that of the deepest minimum that counts, which needn't lie on the path. A height is over the sheet's middle plane, as that lies about the atom. The solid metal is hcp Re.", "empty_sheet": {"cell": "C66O4", "unstrained_lattice_constant_A": 2.455, "faces_are_alike": true, "widest_straight_channel_radius_to_the_nuclei_A": 1.9, "buckling_A": 0.01, "cell_moment_muB": {"r²SCAN+rVV10": 0.0, "HSE06+rVV10": 0.0, "rev-vdW-DF2": 0.0, "RPBE": 0.0}, "work_function_of_the_upper_face_eV": 3.96, "about": "This is the lowest form that was found from starts near the plain cut. One whose atoms have hopped to other sites could be lower.", "largest_move_as_the_opening_relaxed_A": 0.1}, "free_atom_moment_muB": {"r²SCAN+rVV10": 5.0, "HSE06+rVV10": 5.0, "rev-vdW-DF2": 5.0, "RPBE": 5.0}, "outcome": "From above the atom relaxes as far as it does from below, so no barrier was found on the way in. What holds it back is the depth of its minimum. Another drop stopped further out, at a height of 0.6 Å and 0.3 eV higher in r²SCAN+rVV10, and the hop in from there wasn't climbed. In r²SCAN+rVV10 the opening holds the atom 2.6 eV more tightly than the perfect sheet does, so getting away costs more than passing.", "energies": {"barrier_from_above_eV": {"r²SCAN+rVV10": 0.0}, "binding_energy_eV": {"r²SCAN+rVV10": 2.75, "HSE06+rVV10": 2.21, "rev-vdW-DF2": 2.57, "RPBE": 1.66}, "deepest_minimum_over_the_solid_metal_eV": {"r²SCAN+rVV10": 5.21}, "deepest_minimum_over_an_adatom_on_the_perfect_sheet_eV": {"r²SCAN+rVV10": -2.58, "HSE06+rVV10": -2.21, "rev-vdW-DF2": -2.52, "RPBE": -2.21}}, "agreement": {"binding_energy": "The 4 functionals span 1.09 eV (40% of r²SCAN+rVV10's value), and agree on the sign."}, "landing_from_above": {"height_A": -0.39, "nearest_neighbours_A": {"O": [1.89, 2.21], "C": [1.92, 2.09]}, "guest_hirshfeld_moment_muB": 2.35, "guest_bader_charge_e": 1.43, "sheet_bonds_opened": ["C–O from 1.38 to 2.90 Å"], "largest_move_of_a_sheet_atom_A": 2.09, "cell_moment_muB": {"r²SCAN+rVV10": 3.0, "HSE06+rVV10": 3.0, "rev-vdW-DF2": 2.92, "RPBE": 3.0}, "work_function_of_the_upper_face_eV": 3.94}, "deepest_minimum": {"height_A": 0.01, "nearest_neighbours_A": {"O": [1.97, 1.97], "C": [2.01, 2.01, 2.44]}, "guest_hirshfeld_moment_muB": 2.16, "guest_bader_charge_e": 1.57, "sheet_bonds_opened": ["C–O from 1.38 to 2.47 Å", "C–O from 1.38 to 2.47 Å"], "largest_move_of_a_sheet_atom_A": 1.42, "cell_moment_muB": {"r²SCAN+rVV10": 3.0, "HSE06+rVV10": 3.0, "rev-vdW-DF2": 2.99, "RPBE": 3.0}, "work_function_of_the_upper_face_eV": 4.25}, "lower_minimum_with_an_atom_of_the_sheet_out_of_its_place": {"under_the_deepest_that_counts_eV": 1.81, "height_A": 0.09, "from_the_axis_A": 1.27, "nearest_neighbours_A": {"O": [1.69, 2.18], "C": [1.97, 1.99]}, "sheet_bonds_opened": ["C–O from 1.38 to 2.93 Å", "C–O from 1.38 to 2.99 Å"]}, "structures": {"about": "Cartesian positions in Å, from r²SCAN+rVV10, of the guest and of 24 of the sheet's atoms about its way.", "cell": [[14.728, 0.0, 0.0], [-7.364, 12.755, 0.0], [0.0, 0.0, 14.0]], "empty": ["C -1.78 2.49 0.00", "O -0.58 1.81 0.00", "C -1.82 3.88 0.00", "O 0.58 -1.81 0.00", "C 1.78 -2.49 0.00", "O 1.86 0.41 0.00", "C 3.04 -0.30 0.00", "C 0.63 2.48 0.00", "C 1.84 1.78 0.00", "C -0.59 4.62 0.00", "C 0.63 3.90 0.00", "C 2.98 -1.72 0.00", "C 4.27 0.37 0.00", "C 3.06 2.49 0.00", "C 1.85 4.61 0.00", "C -4.27 -0.37 0.00", "C -3.06 -2.49 0.00", "C -3.04 0.30 0.00", "O -1.86 -0.41 0.00", "C -4.24 2.45 0.00", "C -2.98 1.72 0.00", "C -0.63 -3.90 0.00", "C -1.84 -1.78 0.00", "C -0.63 -2.48 0.00"], "landing_from_above": ["Re -0.31 1.03 -0.73", "C -1.88 2.40 -0.59", "O -1.46 1.96 -1.89", "C -1.81 3.85 -0.30", "O 0.57 -1.78 -0.13", "C 1.80 -2.48 -0.05", "O 1.90 0.46 0.17", "C 3.09 -0.31 0.10", "C 0.81 2.49 -0.18", "C 1.99 1.86 0.13", "C -0.58 4.57 -0.20", "C 0.68 3.90 -0.11", "C 3.00 -1.72 0.01", "C 4.30 0.37 0.18", "C 3.18 2.53 0.26", "C 1.88 4.62 0.07", "C -4.32 -0.39 0.03", "C -3.08 -2.50 0.00", "C -3.14 0.32 -0.10", "O -1.92 -0.40 -0.23", "C -4.29 2.45 -0.03", "C -3.10 1.70 -0.18", "C -0.62 -3.89 0.00", "C -1.85 -1.80 -0.08", "C -0.63 -2.47 -0.06"], "deepest_minimum": ["Re -1.14 0.66 0.01", "C -1.99 2.48 -0.03", "O -0.10 1.67 1.33", "C -1.86 3.86 0.13", "O 0.61 -1.86 -0.22", "C 1.81 -2.50 -0.04", "O 1.92 0.40 0.24", "C 3.07 -0.31 0.05", "C 0.76 2.43 0.62", "C 1.93 1.78 0.25", "C -0.62 4.56 0.26", "C 0.62 3.85 0.36", "C 3.00 -1.73 0.01", "C 4.29 0.36 -0.04", "C 3.10 2.50 0.02", "C 1.83 4.59 0.15", "C -4.28 -0.32 -0.14", "C -3.03 -2.47 -0.34", "C -3.15 0.49 0.03", "O -1.49 -0.75 -1.32", "C -4.44 2.56 -0.02", "C -3.25 1.88 -0.01", "C -0.61 -3.93 -0.01", "C -1.72 -1.87 -0.61", "C -0.58 -2.56 -0.23"]}, "run_times": ["relaxation with r²SCAN+rVV10 in our DFT code (2 atoms): 4 s on 8 vCPUs (AMD EPYC).", "starting structures, relaxed by the learned potential PET-MAD-S 1.6 (70 atoms): 58 s on 4 vCPUs (AMD EPYC).", "r²SCAN+rVV10 relaxations in our DFT code, with searches for lower electronic states, 13 runs (70 to 71 atoms): 95 to 859 s each on 16 vCPUs (AMD EPYC, Intel Xeon).", "a search for resting places and paths, by the learned potential PET-MAD-S 1.6 (71 atoms): 1,821 s on 8 vCPUs (AMD EPYC).", "single points in our DFT code, with searches for lower electronic states, by r²SCAN+rVV10, rev-vdW-DF2, RPBE, 4 runs (1 to 71 atoms): 138 to 636 s each on 16 vCPUs (AMD EPYC, Intel Xeon).", "HSE06+rVV10 single point in our DFT code, started from r²SCAN+rVV10's, with searches for lower electronic states, 3 runs (1 to 71 atoms): 16 to 44 s each on one H100.", "HSE06+rVV10 single point in our DFT code, started from r²SCAN+rVV10's, with searches for lower electronic states (70 atoms): 37 s on one H200.", "r²SCAN+rVV10 relaxation of the solid metal in our DFT code (2 atoms): 21 s on 8 vCPUs (AMD EPYC 9755)."]}